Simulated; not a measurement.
{"formula": "CaZn(CO3)2", "space_group": "R-3", "property": "point defect", "of": {"defect": "Li on Ca's site"}, "method": {"name": "r²SCAN supercell at one k-point, searched from several starting structures in PBEsol, corrected for its size, and set against HSE06's band edges", "program": "VASP 6.6.1, with our DFT code for the band edges and the permittivity, and pydefect 0.10.1 for the correction", "known_error": "Twenty-four acceptors' levels were 0.26 eV from measured ones on average, and mostly too deep, and localised holes were up to 0.8 eV too deep; formation energies were 0.5 eV off for Schottky and Frenkel pairs, nearly all in halides, and a like calculation of neutral oxygen vacancies was 0.8 eV off."}, "notes": ["Charges from +1 to −1 were calculated, in a supercell of 80 atoms whose images lie 9.6 Å apart. There, at one mean-value k-point, away from Γ, VASP relaxed eight defect structures with PBEsol, and then, with r²SCAN, the best at each charge that the defect held. A relaxation stops, often at its first step in the second functional, once it is predicted to gain under 4 meV more in the first or 8 meV in the second, and that gain is counted. One that runs out of steps may have up to 50 meV left. The size correction (after Kumagai and Oba) uses a static permittivity of 8.0 to 9.9 by axis.", "The remaining notes are on the crystal's structure and ground state.", "The gap in r²SCAN is typically 20 to 30% too narrow, by our tests."], "caution": "Some of these results are doubtful; see the notes after them.", "values": {"host_band_gap_eV": 6.18, "stable_charges": [0, -1], "further_charges_may_be_stable": true, "transition_levels": [{"charges": "0/-1", "above_valence_band_eV": 1.47, "below_conduction_band_eV": 4.71, "kind": "hole localised at the defect"}], "formation_energy_with_fermi_level_at_valence_band_top_eV": {"0": 1.34, "-1": 2.81}, "formation_energy_with_fermi_level_in_mid_gap_eV": -0.28, "growth_for_these_energies": {"favours_the_defect": "most", "chemical_potentials_from_elements_at_0_K_eV": {"Li": -3.47, "Ca": -6.97}, "in_equilibrium_with": ["O₂ gas at 1000 K and 1 bar", "solid CaCO₃ from the Materials Project", "solid CO₂ from the Materials Project", "solid Li₂CO₃ from the Materials Project"]}, "unpaired_electrons": {"0": 1, "-1": 0}, "capture_of_a_carrier": {"charge_before": 0, "captures": "electron", "zero_phonon_line_eV": 4.71, "relaxation_energy_eV": 1.41, "mean_phonon_energy_meV": 85, "huang_rhys_factor": 16.6, "classical_barrier_to_nonradiative_capture_eV": 1.93, "emission_peak_if_radiative_eV": 3.3, "emission_width_at_300_K_eV": 0.85}}, "structure": {"cell": {"a": 4.812, "c": 16.017}, "sites": [["Ca", "3a", 0, 0, 0], ["Zn", "3b", 0, 0, 0.5], ["C", "6c", 0, 0, 0.2423], ["O", "18f", 0.0275, 0.2799, 0.2436]], "relaxed_in": "r²SCAN", "starting_structure": "a calculated one from the Materials Project"}, "ground_state": {"method": "r²SCAN", "program": "our DFT code", "energy_above_hull_meV_per_atom": 1, "magnetic_order": "none"}, "notes_on_the_results": {"notes": ["Aligned by the mean electrostatic potential, HSE06's valence-band top lies 0.94 eV below r²SCAN's, and its conduction-band bottom 0.48 eV above r²SCAN's, whose gap is 4.75 eV with the supercell's settings. Unless it is said below, a deep level stays put while those edges move, so its depth changes by that edge's shift.", "At the level (0/−1) the hole is localised on and around one O (one with 1 C, 1 Li and 1 Zn neighbours). Its energy is taken from the orbital that it empties, in the distorted cell with that orbital filled, since r²SCAN would spread it out, and moves with the valence-band top from r²SCAN to HSE06. It isn't known whether the defect can turn positive, since no starting structure put a second hole into the first one's distortion.", "At a charge of −1, it has 6 O at 2.25 to 2.35 Å, where Ca had 6 O at 2.36 Å. At a charge of 0 the defect has the localised hole. 58% of its orbital is on one O, with 34% in all on two more O nearby. The first O's bond to C, of 1.28 Å, hardly changes, its bond to Zn, of 2.08 Å, lengthens by 0.26 Å, and its bond to Li, of 2.26 Å, lengthens by 0.44 Å.", "At a charge of 0 the defect can capture an electron from the conduction-band bottom, which frees 4.71 eV. The atoms then move, by 3.5 amu^½ Å in mass-weighted distance, and give 1.41 eV to phonons, so the emission peaks at 3.30 eV. Of that relaxation, 0.47 eV is the correction for the cell's size, mostly for the ions' polarisation beyond it. The motion and its forces are only those within the cell. By the forces that set off that motion, the phonons' mean energy is 85 meV, and so the Huang–Rhys factor is 17. That makes the band 0.82 eV wide at half its height in the cold, and 0.85 eV at 300 K. The two states' parabolas cross 1.9 eV up, which is the classical barrier to capture without light. Any error in HSE06's gap passes into these energies. Stiff modes rule the phonons' mean energy, so the Huang–Rhys factor is a lower bound. The electron is taken from its band's edge, though by this method it first traps itself in this crystal, by 0.84 eV, which would lower the zero-phonon line by as much. In our tests in GaN, this method's emission peaks were 0.15 to 0.9 eV too low.", "By this method a hole also traps itself in the perfect crystal, by 0.79 eV, so no more than the rest of its depth binds it to the defect.", "O₂ is taken as no richer than at 1000 K and 1 bar, and all else is at 0 K. With the Fermi level less than 3.37 eV below the conduction-band bottom its energy is below zero, so it would form until it had pushed the Fermi level back.", "Only the nearest neighbours are listed, so longer bonds may be left out. HSE06 often makes so wide a gap too narrow, by a few tenths of an eV or, in the widest, by over 2 eV, so levels may lie further from one edge or both than is given, and one just inside the true gap may be missed. The edges' error also passes into the formation energies of charged states, and of those with a shallow or localised carrier."]}, "run_times": {"this_property": ["Our DFT code, r²SCAN single point (10 atoms, 98 k-points): 5 s on 4 vCPUs (AMD EPYC).", "Our DFT code, HSE06 single point with band energies (10 atoms, 4×4×4 k-mesh, bands at 2 k-points): 18 s on 16 vCPUs (AMD EPYC).", "Our DFT code, r²SCAN single point with band energies (10 atoms, 196 k-points, bands at 4 k-points): 7 s on 4 vCPUs (AMD EPYC).", "Our DFT code, r²SCAN DFPT Γ-point phonons, permittivity and Born charges with their ground state (10 atoms, 98 k-points, further k-points of its own for the field's response): 14 s on 16 vCPUs (AMD EPYC).", "pydefect, finite-size charge corrections, 12 runs: 2 to 3 s each on 4 vCPUs (AMD EPYC), summing to 28 s.", "Its runs, timed or not, include those on the perfect crystal, and any on an element, but not those behind its hull of competing phases."]}}